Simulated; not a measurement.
{"material": "amorphous SiO₂/largely crystalline HfO₂ with an oxide layer of 75% Ge and 25% Ta", "family": "dipole layers between amorphous silica and largely crystalline hafnia", "design": {"dopant": "Ta", "codopant": "Ge", "share": 75}, "added_cations_1e14_per_cm2": {"Ge": 5.44, "Ta": 1.81}, "method": "Learned potentials made this structure. NEP89 quenched the two films, and PET-MAD relaxed them, and then, with every mass set to 25 u, melted the middle of the stack at 5000 K, held it at 3200 K for 4.5 ps, cooled it to 1400 K in 9 ps and then to 100 K, and relaxed it. r²SCAN at 500 eV (PAW, Γ point, dipole correction) then relaxed it for up to 12 steps, towards 0.12 eV/Å. Atoms tagged 0 stayed where the potentials put them, and those tagged 2 moved as one body. The undoped stacks' and crystalline oxides' values were calculated beforehand in the DFT code, with the same PAW files. A threshold shift is the vacuum step of a blank, which is the same stack with a layer of HfO₂, less this stack's.", "check_against_measurements": "This method missed its check: for six elements, differences between mean shifts were 0.32 V off, where 0.25 was allowed and predicting no change gives 0.44. That supports a large change's direction, and not its size. The other quantities are unchecked. No measured shift was compared for Ge.", "limits": "There is no silicon channel, gate metal or fixed charge, and the layer was put at the interface by hand. The potentials have no explicit long-range electrostatics. PET-MAD's energies favour large dipoles more than r²SCAN's do, so it probably exaggerates differences between layers. The slab's free faces can set its gap. The melt's height is fixed by an assumed volume for each oxide, which the added thickness mostly repeats.", "note": "This is one small glass. Its step scatters from glass to glass by 0.6 to 1.2 V, depending on the layer, so only the mean of many is a prediction. A state's shares are as the DFT code divides it among the atoms, and another division would give other shares.", "zero_of_the_shifts": "The blank only adds HfO₂ to HfO₂, which should shift nothing, yet its vacuum step lies 0.26 ± 0.05 V from that of the stack with no layer, for an unknown cause. So the zero of these shifts is unsure by about that much, and those from the blank were mostly more negative than the measured ones. This layer's mean shift is negative from the blank and positive from the stack with no layer, so the calculation doesn't show which way it moves a threshold.", "threshold_shift_of_all_cells_V": {"mean": -0.209, "standard_error": 0.072, "cells": 126, "mean_from_the_stack_with_no_layer": 0.06}, "r2SCAN": {"vacuum_step_hafnia_less_silica_eV": -0.583, "slab_gap_eV": 3.584, "highest_filled_state_shares": {"O": 0.95, "Si": 0.0, "Hf": 0.05, "Ge": 0.0, "Ta": 0.0}, "lowest_empty_state_shares": {"O": 0.39, "Si": 0.01, "Hf": 0.13, "Ge": 0.02, "Ta": 0.44}, "threshold_shift_V": -0.368, "largest_force_left_eV_per_angstrom": 0.081, "dopants": {"Ge": {"effective_coordination_number": 3.96, "oxygen_bond_angstrom": 1.75, "share_of_its_oxygens_on_Si": 0.38, "share_of_its_oxygens_on_Hf": 0.48}, "Ta": {"effective_coordination_number": 5.41, "oxygen_bond_angstrom": 1.978, "share_of_its_oxygens_on_Si": 0.1, "share_of_its_oxygens_on_Hf": 0.8}}, "Si_O_Si_bridges": 43, "oxygens_on_one_Si": 10, "O_O_bonds": 0}, "structure_from_the_learned_potentials": {"cell_angstrom": [10.5, 10.5, 29.0], "elements": "O O O O Si O O Si O O O Si O O Si O O Si O O O O O O O O O O Si O Si O Si O O Si O Si O O O O Si O Si O O Si O O Si Si Si O O Si O O O O O Si Si O Si Si O Si Si Si O O O O O O O O O O Hf Hf Hf Hf Hf O Hf O O Hf Hf O O O O O O O O Hf O O O Hf Hf O Hf O O Hf Hf O Hf O O Hf O O O O O O Hf O O Hf Hf Hf O O Hf Hf Hf O Hf O O O O O O O O O Ge O Ta O O Ge O O O O Ge O O Ge O Ta O Ge O O O O O O Ge", "tags": "0100001010110000100011001011011001110111011010101010100011111110001101102121212122212111221212222211221212211112222121111221121121112222111112211111111111111111111111111", "positions_angstrom": [[1.927, 1.31, 7.491], [5.757, 1.056, 14.649], [3.949, 4.829, 5.72], [0.362, 1.265, 5.37], [1.901, 1.433, 5.858], [4.692, 8.739, 5.236], [6.295, 6.768, 11.787], [2.369, 4.428, 5.85], [9.497, 0.517, 11.693], [0.579, 6.617, 7.294], [1.279, 8.496, 16.191], [5.528, 5.45, 11.222], [9.398, 4.539, 7.071], [5.057, 4.369, 7.921], [8.849, 8.543, 5.916], [2.846, 0.21, 5.344], [0.842, 9.083, 11.707], [0.757, 1.27, 8.608], [10.086, 7.746, 5.194], [2.122, 8.178, 5.715], [7.14, 1.131, 10.837], [8.955, 6.871, 11.875], [7.41, 8.107, 5.283], [7.438, 3.297, 8.296], [5.262, 2.57, 9.81], [5.612, 6.641, 6.53], [4.041, 5.941, 10.801], [2.4, 7.987, 9.987], [5.364, 5.053, 6.49], [9.467, 4.188, 11.493], [4.542, 0.934, 13.579], [6.166, 9.104, 7.354], [8.04, 3.655, 6.819], [1.532, 4.067, 11.627], [0.2, 5.023, 9.409], [8.898, 8.427, 9.03], [9.86, 1.13, 7.803], [0.268, 10.372, 12.461], [3.72, 10.086, 13.987], [0.537, 2.48, 9.712], [2.357, 2.89, 5.297], [8.56, 9.954, 9.444], [7.613, 7.564, 11.305], [6.804, 4.389, 6.009], [0.3, 3.871, 10.55], [1.598, 4.3, 7.306], [4.883, 8.031, 9.523], [5.981, 8.136, 6.046], [4.868, 0.966, 11.984], [1.528, 5.65, 5.095], [5.556, 1.144, 10.513], [9.491, 1.085, 6.216], [6.056, 3.728, 9.011], [8.904, 10.156, 5.764], [3.611, 9.394, 7.542], [0.962, 7.053, 5.777], [5.461, 4.205, 12.271], [10.375, 8.069, 9.539], [7.776, 7.481, 9.697], [1.128, 10.404, 9.446], [6.445, 4.918, 10.02], [8.199, 10.441, 10.943], [3.802, 7.554, 10.652], [8.875, 8.168, 7.49], [4.966, 9.235, 8.433], [0.256, 5.11, 7.809], [6.471, 6.639, 15.87], [9.177, 5.431, 12.55], [3.306, 9.262, 5.942], [1.096, 8.923, 10.122], [5.156, 0.036, 9.407], [8.444, 2.309, 5.996], [2.563, 6.565, 23.843], [10.472, 2.699, 17.022], [2.559, 1.316, 23.846], [3.82, 7.545, 15.208], [6.061, 9.005, 23.901], [5.11, 1.203, 17.576], [4.308, 1.355, 21.891], [10.472, 10.434, 17.661], [9.562, 5.194, 22.371], [4.311, 2.608, 23.475], [0.812, 7.857, 23.473], [9.552, 4.27, 18.142], [7.81, 7.858, 23.473], [1.378, 8.226, 18.985], [0.948, 6.421, 19.722], [9.639, 0.031, 20.249], [7.81, 1.358, 21.89], [0.812, 2.607, 23.474], [2.944, 8.039, 17.021], [2.562, 9.005, 23.905], [2.699, 5.035, 14.18], [0.813, 4.079, 22.085], [0.807, 1.356, 21.889], [2.562, 3.756, 23.903], [9.56, 6.562, 23.843], [7.808, 6.607, 21.888], [5.655, 7.296, 18.866], [3.758, 4.867, 15.88], [6.06, 6.564, 23.843], [9.562, 3.753, 23.896], [3.239, 6.116, 17.455], [2.564, 10.444, 22.376], [9.101, 2.579, 15.288], [6.061, 1.315, 23.846], [6.061, 5.194, 22.372], [2.735, 3.344, 16.493], [0.695, 5.274, 18.164], [7.523, 6.598, 19.783], [4.069, 1.21, 19.442], [7.811, 9.33, 22.085], [6.061, 10.444, 22.375], [9.562, 9.002, 23.896], [6.062, 3.756, 23.9], [8.065, 1.103, 19.76], [4.309, 6.605, 21.886], [4.084, 9.274, 18.173], [7.723, 8.516, 19.307], [7.284, 2.723, 16.515], [6.09, 5.222, 20.274], [4.311, 4.078, 22.086], [4.311, 7.856, 23.473], [8.693, 8.314, 15.59], [7.808, 2.711, 13.76], [7.812, 2.608, 23.474], [10.164, 9.619, 15.868], [6.948, 4.872, 16.48], [4.311, 9.328, 22.086], [2.612, 5.469, 20.199], [0.923, 10.18, 19.319], [4.39, 5.069, 19.228], [9.563, 10.443, 22.373], [0.815, 9.33, 22.087], [2.562, 5.193, 22.373], [7.811, 4.08, 22.084], [4.129, 3.133, 19.502], [9.516, 5.7, 20.131], [5.21, 4.558, 17.436], [1.498, 0.926, 15.614], [7.473, 0.288, 18.066], [9.562, 1.311, 23.846], [0.81, 6.604, 21.889], [8.764, 2.811, 19.291], [4.37, 8.459, 13.814], [7.895, 5.5, 18.15], [6.034, 9.147, 18.567], [2.162, 1.274, 18.385], [5.914, 0.103, 20.048], [1.824, 1.638, 14.035], [3.902, 8.148, 12.161], [8.555, 0.705, 15.674], [7.838, 5.26, 13.454], [10.485, 5.588, 13.5], [1.611, 2.104, 16.972], [6.131, 8.596, 13.924], [7.602, 9.134, 11.719], [1.326, 4.51, 13.32], [6.242, 9.321, 16.57], [6.566, 0.98, 16.425], [8.954, 4.453, 16.111], [6.64, 3.971, 13.524], [2.676, 0.001, 20.312], [5.604, 4.262, 14.926], [0.641, 3.01, 14.162], [1.46, 0.992, 12.478], [10.423, 10.067, 13.969], [3.482, 2.152, 13.9], [6.998, 8.189, 15.393]]}, "structure_after_r2SCAN": {"cell_angstrom": [10.5, 10.5, 29.0], "elements": "O O O O Si O O Si O O O Si O O Si O O Si O O O O O O O O O O Si O Si O Si O O Si O Si O O O O Si O Si O O Si O O Si Si Si O O Si O O O O O Si Si O Si Si O Si Si Si O O O O O O O O O O Hf Hf Hf Hf Hf O Hf O O Hf Hf O O O O O O O O Hf O O O Hf Hf O Hf O O Hf Hf O Hf O O Hf O O O O O O Hf O O Hf Hf Hf O O Hf Hf Hf O Hf O O O O O O O O O Ge O Ta O O Ge O O O O Ge O O Ge O Ta O Ge O O O O O O Ge", "tags": "0100001010110000100011001011011001110111011010101010100011111110001101102121212122212111221212222211221212211112222121111221121121112222111112211111111111111111111111111", "positions_angstrom": [[1.927, 1.31, 7.491], [5.759, 0.987, 14.642], [3.949, 4.829, 5.72], [0.362, 1.265, 5.37], [1.901, 1.433, 5.858], [4.692, 8.739, 5.236], [6.282, 6.768, 11.772], [2.369, 4.428, 5.85], [9.506, 0.541, 11.634], [0.579, 6.617, 7.294], [1.251, 8.423, 16.091], [5.522, 5.444, 11.215], [9.398, 4.539, 7.071], [5.057, 4.369, 7.921], [8.849, 8.543, 5.916], [2.846, 0.21, 5.344], [0.808, 9.087, 11.721], [0.757, 1.27, 8.608], [10.086, 7.746, 5.194], [2.122, 8.178, 5.715], [7.126, 1.129, 10.844], [8.944, 6.853, 11.886], [7.41, 8.107, 5.283], [7.438, 3.297, 8.296], [5.258, 2.565, 9.802], [5.612, 6.641, 6.53], [4.039, 5.925, 10.768], [2.383, 7.99, 10.001], [5.364, 5.053, 6.49], [9.452, 4.172, 11.47], [4.541, 0.891, 13.578], [6.166, 9.104, 7.354], [8.04, 3.655, 6.819], [1.517, 4.06, 11.631], [0.209, 5.023, 9.408], [8.883, 8.428, 9.031], [9.86, 1.13, 7.803], [0.262, 10.412, 12.436], [3.706, 10.046, 13.955], [0.542, 2.482, 9.701], [2.357, 2.89, 5.297], [8.52, 9.953, 9.427], [7.611, 7.558, 11.311], [6.804, 4.389, 6.009], [0.298, 3.867, 10.546], [1.598, 4.3, 7.306], [4.866, 8.028, 9.515], [5.981, 8.136, 6.046], [4.855, 0.951, 11.979], [1.528, 5.65, 5.095], [5.546, 1.141, 10.516], [9.491, 1.085, 6.216], [6.055, 3.723, 9.011], [8.904, 10.156, 5.764], [3.611, 9.394, 7.542], [0.962, 7.053, 5.777], [5.445, 4.201, 12.26], [10.36, 8.081, 9.545], [7.772, 7.473, 9.701], [1.127, 10.404, 9.448], [6.448, 4.909, 10.02], [8.191, 10.445, 10.932], [3.789, 7.538, 10.645], [8.875, 8.168, 7.49], [4.966, 9.235, 8.433], [0.256, 5.11, 7.809], [6.484, 6.568, 15.857], [9.155, 5.401, 12.541], [3.306, 9.262, 5.942], [1.082, 8.927, 10.136], [5.152, 0.032, 9.406], [8.444, 2.309, 5.996], [2.554, 6.417, 23.821], [10.472, 2.617, 16.993], [2.55, 1.168, 23.824], [3.804, 7.506, 15.218], [6.052, 8.857, 23.88], [5.096, 1.108, 17.572], [4.299, 1.207, 21.87], [10.476, 10.319, 17.63], [9.553, 5.046, 22.349], [4.303, 2.46, 23.454], [0.804, 7.709, 23.451], [9.551, 4.18, 18.126], [7.801, 7.71, 23.451], [1.388, 8.114, 18.921], [0.943, 6.314, 19.702], [9.623, -0.1, 20.223], [7.802, 1.21, 21.869], [0.803, 2.459, 23.452], [2.871, 7.968, 17.034], [2.553, 8.858, 23.883], [2.658, 5.009, 14.197], [0.804, 3.931, 22.063], [0.798, 1.209, 21.868], [2.553, 3.609, 23.881], [9.551, 6.414, 23.822], [7.8, 6.46, 21.867], [5.618, 7.213, 18.949], [3.737, 4.815, 15.889], [6.051, 6.416, 23.821], [9.553, 3.605, 23.875], [3.206, 6.056, 17.442], [2.555, 10.296, 22.354], [9.084, 2.505, 15.276], [6.052, 1.167, 23.824], [6.052, 5.046, 22.35], [2.728, 3.285, 16.507], [0.689, 5.183, 18.139], [7.512, 6.481, 19.773], [4.057, 1.076, 19.433], [7.802, 9.183, 22.064], [6.052, 10.296, 22.354], [9.553, 8.854, 23.875], [6.053, 3.608, 23.878], [8.076, 1.015, 19.756], [4.3, 6.457, 21.864], [4.081, 9.192, 18.117], [7.75, 8.373, 19.2], [7.263, 2.656, 16.496], [6.094, 5.069, 20.252], [4.302, 3.931, 22.064], [4.302, 7.708, 23.451], [8.694, 8.254, 15.459], [7.788, 2.675, 13.75], [7.803, 2.46, 23.452], [10.152, 9.557, 15.822], [6.932, 4.792, 16.483], [4.302, 9.181, 22.065], [2.582, 5.34, 20.183], [0.91, 10.08, 19.298], [4.373, 4.943, 19.246], [9.554, 10.296, 22.352], [0.806, 9.182, 22.065], [2.553, 5.046, 22.351], [7.802, 3.932, 22.062], [4.113, 3.008, 19.48], [9.515, 5.568, 20.112], [5.19, 4.513, 17.437], [1.549, 0.867, 15.607], [7.456, 0.227, 18.073], [9.553, 1.164, 23.824], [0.802, 6.457, 21.867], [8.824, 2.695, 19.289], [4.341, 8.41, 13.821], [7.878, 5.382, 18.152], [6.031, 9.034, 18.552], [2.134, 1.188, 18.392], [5.891, -0.05, 20.032], [1.835, 1.594, 14.028], [3.879, 8.1, 12.164], [8.532, 0.641, 15.691], [7.808, 5.224, 13.426], [10.449, 5.536, 13.508], [1.617, 2.032, 16.97], [6.102, 8.532, 13.904], [7.621, 9.132, 11.72], [1.296, 4.468, 13.334], [6.281, 9.234, 16.561], [6.561, 0.905, 16.429], [8.934, 4.37, 16.095], [6.618, 3.934, 13.512], [2.669, -0.146, 20.286], [5.58, 4.225, 14.911], [0.638, 2.954, 14.15], [1.49, 0.99, 12.445], [10.381, 10.202, 13.955], [3.493, 2.117, 13.908], [6.991, 8.113, 15.353]]}, "run_times": ["melt and quench of 2 cells with the learned potential PET-MAD, 64 runs (169 atoms): 2,138 to 6,758 s each on 4 vCPUs (AMD EPYC, Intel Xeon).", "r²SCAN relaxation, 127 runs (169 atoms): 109 to 902 s each on 16 vCPUs (AMD EPYC, Intel Xeon).", "HSE06 single point, 4 runs (169 atoms): 449 to 876 s each on 16 vCPUs (AMD EPYC, Intel Xeon)."]}